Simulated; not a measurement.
{"material": "PtSeS on HfSSe", "family": "stacked monolayers of transition-metal dichalcogenides", "design": {"first": "HfSSe", "second": "PtSeS"}, "what": "The band offsets of one monolayer on another. The barrier for an electron is the second sheet's conduction edge less the first's, and for a hole the first's valence edge less the second's. Where a sheet's two faces are of different elements, the one named last faces the other sheet. A polar sheet's free structure may be given either way up. No sheet's stability was tested. Structures are Cartesian, in Å.", "method": "Each free sheet is relaxed in r²SCAN+rVV10 within its structure type, after a rough relaxation in PBEsol. Its band edges against the vacuum are HSE06's, with r²SCAN's shift by spin–orbit coupling. A slightly strained common cell, relaxed in r²SCAN+rVV10, adds the dipole that joining makes. It stands for a twisted or incommensurate stack, on which the spacing and binding depend. The sheets' mixing of states and screening of each other are left out, as are excitons, and an alloy is one ordered cell. All is in VASP, without spin polarisation.", "check_against_measurements": {"summary": "Five measured barriers for electrons, all between dichalcogenides of Mo, W or Pt, were missed by 0.07 eV on average, and the difference between two that share a sheet by 0.13 eV, against 0.29 for predicting no change. Three are differences of excitons' energies that neglect their binding, so are probably too small (Baranowski 2017, Catanzaro 2023, Zhao 2024), one is converted from a valence offset (Li 2021, with Goryca 2019's gaps), and the only one from tunnelling spectra was missed by 0.26 eV (Zhang 2025). No polar sheet, no sheet of Zr, Hf or Pd, and no gap or binding energy was checked.", "properties": {"barrier for electrons": {"bar": "missed, with only five measured junctions and four independent changes, where it asks for six of each (their error in a change was 0.13 eV, against 0.29 for predicting none)", "least_change_taken_as_resolved": "0.3 eV"}}, "failed": {"barrier for holes": "an error in a change of 1.12 eV, against a bar of 0.35 and 1.07 for predicting no change, mostly through three doubtful measurements among nine"}}, "caution": "Some of these results are doubtful; see the notes after them.", "first": {"name": "HfSSe", "formula": "HfSeS", "structure_type": "octahedra, like CdI₂", "edges_against_the_facing_vacuum_eV": {"r2SCAN": {"valence": -6.143, "conduction": -4.984}, "HSE06": {"valence": -6.394, "conduction": -4.838}, "HSE06_with_spin_orbit_shift": {"valence": -6.246, "conduction": -4.835}}, "edges_in_this_cell's_zone": ["Γ", "M"], "gap_eV": 1.411, "least_direct_gap_eV": 2.289, "vacuum_rise_from_far_to_facing_side_eV": 0.069, "before_relaxing": {"symbols": ["S", "Hf", "Se"], "cell": [[3.6465, 0.0, 0.0], [-1.82325, 3.157962, 0.0], [0.0, 0.0, 17.129279]], "positions": [[-0.0, 2.105308, 7.0], [0.0, 0.0, 8.438812], [1.82325, 1.052654, 10.129279]]}, "relaxed": {"symbols": ["S", "Hf", "Se"], "cell": [[3.689182, 0.0, 0.0], [-1.844591, 3.194925, 0.0], [0.0, 0.0, 16.992775]], "positions": [[-0.0, 2.12995, 7.0], [-0.0, 0.0, 8.385896], [1.844591, 1.064975, 9.992775]]}}, "second": {"name": "PtSeS", "formula": "PtSeS", "structure_type": "octahedra, like CdI₂", "edges_against_the_facing_vacuum_eV": {"r2SCAN": {"valence": -6.623, "conduction": -4.838}, "HSE06": {"valence": -6.923, "conduction": -4.655}, "HSE06_with_spin_orbit_shift": {"valence": -6.786, "conduction": -4.675}}, "edges_in_this_cell's_zone": ["Γ", "0.45 Å⁻¹ from Γ"], "gap_eV": 2.111, "least_direct_gap_eV": 2.29, "vacuum_rise_from_far_to_facing_side_eV": 0.744, "before_relaxing": {"symbols": ["S", "Pt", "Se"], "cell": [[3.4463, 0.0, 0.0], [-1.72315, 2.984583, 0.0], [0.0, 0.0, 16.970596]], "positions": [[-0.0, 1.989722, 7.0], [0.0, 0.0, 8.359818], [1.72315, 0.994861, 9.970596]]}, "relaxed": {"symbols": ["S", "Pt", "Se"], "cell": [[3.606292, 0.0, 0.0], [-1.803146, 3.12314, 0.0], [0.0, 0.0, 16.576884]], "positions": [[-0.0, 2.082093, 7.0], [-0.0, 0.0, 8.224162], [1.803146, 1.041047, 9.576884]]}}, "alignment": "type I, with both carriers lowest in HfSSe", "barriers_from_first_into_second_eV": {"electron": 0.207, "hole": 0.493}, "stack": {"principal_strains": [[-0.0112, -0.0112], [0.0116, 0.0116]], "spacing_A": 3.349, "rigid_binding_meV_per_A2": 14.57, "rise_of_second_sheet_by_the_dipole_eV": 0.047, "before_relaxing": {"symbols": ["S", "Hf", "Se", "S", "Hf", "Se", "S", "Hf", "Se", "S", "Hf", "Se", "S", "Hf", "Se", "S", "Hf", "Se", "S", "Hf", "Se", "S", "Pt", "Se", "S", "Pt", "Se", "S", "Pt", "Se", "S", "Pt", "Se", "S", "Pt", "Se", "S", "Pt", "Se", "S", "Pt", "Se"], "cell": [[9.651627, 0.0, 0.0], [4.825813, 8.358554, 0.0], [0.0, 0.0, 22.908659]], "positions": [[9.651627, 5.57237, 7.0], [8.272823, 7.164475, 8.385896], [7.583421, 5.174343, 9.992775], [3.44701, 4.37829, 7.0], [11.719833, 5.970396, 8.385896], [11.030431, 3.980264, 9.992775], [6.894019, 3.184211, 7.0], [5.515216, 4.776317, 8.385896], [4.825814, 2.786185, 9.992775], [10.341029, 1.990132, 7.0], [8.962225, 3.582238, 8.385896], [8.272823, 1.592106, 9.992775], [4.136412, 0.796053, 7.0], [2.757608, 2.388158, 8.385896], [2.068206, 0.398026, 9.992775], [12.409235, 7.960528, 7.0], [6.204618, 1.194079, 8.385896], [10.341029, 7.562502, 9.992775], [6.204617, 6.766449, 7.0], [0.0, 0.0, 8.385896], [4.136412, 6.368422, 9.992775], [9.961627, 5.74237, 13.331775], [11.340431, 7.334475, 14.555937], [9.272225, 7.732501, 15.908659], [9.272226, 2.160132, 13.331775], [10.651029, 3.752238, 14.555937], [8.582823, 4.150264, 15.908659], [6.514618, 4.548291, 13.331775], [7.893421, 6.140396, 14.555937], [5.825215, 6.538422, 15.908659], [5.825216, 0.966053, 13.331775], [7.204019, 2.558158, 14.555937], [5.135813, 2.956185, 15.908659], [3.067608, 3.354211, 13.331775], [4.446412, 4.946317, 14.555937], [12.029833, 5.344343, 15.908659], [7.20402, 8.130528, 13.331775], [3.75701, 1.364079, 14.555937], [1.688804, 1.762105, 15.908659], [13.408637, 6.936449, 13.331775], [0.31, 0.17, 14.555937], [7.893421, 0.568026, 15.908659]]}, "relaxed": {"symbols": ["S", "Hf", "Se", "S", "Hf", "Se", "S", "Hf", "Se", "S", "Hf", "Se", "S", "Hf", "Se", "S", "Hf", "Se", "S", "Hf", "Se", "S", "Pt", "Se", "S", "Pt", "Se", "S", "Pt", "Se", "S", "Pt", "Se", "S", "Pt", "Se", "S", "Pt", "Se", "S", "Pt", "Se"], "cell": [[9.651627, 0.0, 0.0], [4.825813, 8.358554, 0.0], [0.0, 0.0, 22.913733]], "positions": [[9.652254, 5.572554, 7.0], [8.2724, 7.164552, 8.409719], [7.587619, 5.176681, 10.031572], [3.445022, 4.377086, 7.002253], [11.719587, 5.970424, 8.409901], [11.028649, 3.980577, 10.036767], [6.894456, 3.185808, 7.002577], [5.515785, 4.776676, 8.40864], [4.826791, 2.786415, 10.036501], [10.340156, 1.992135, 7.000834], [8.962783, 3.582136, 8.409505], [8.268869, 1.590861, 10.029323], [4.137966, 0.795164, 7.00259], [2.757146, 2.388883, 8.408374], [2.066746, 0.402231, 10.022089], [12.407799, 7.960009, 7.001046], [6.204477, 1.193764, 8.407107], [10.340991, 7.561657, 10.035833], [6.206007, 6.76583, 7.000906], [-0.0002, -0.000112, 8.410575], [4.138087, 6.364127, 10.02193], [9.96072, 5.740118, 13.37509], [11.339417, 7.334692, 14.583173], [9.270658, 7.732215, 15.912928], [9.277815, 2.16293, 13.380779], [10.651488, 3.752845, 14.583126], [8.583276, 4.148943, 15.913733], [6.512162, 4.547209, 13.379179], [7.894152, 6.139347, 14.584728], [5.825471, 6.537977, 15.911973], [5.826713, 0.966115, 13.374008], [7.203167, 2.558039, 14.581649], [5.13619, 2.956674, 15.910441], [3.066335, 3.35478, 13.374038], [4.445816, 4.94493, 14.5829], [12.029565, 5.345448, 15.91322], [7.206697, 8.124687, 13.386848], [3.758354, 1.364653, 14.581787], [1.689708, 1.76263, 15.911674], [13.404876, 6.940798, 13.387373], [0.310208, 0.170582, 14.585281], [7.892638, 0.568018, 15.911102]]}}, "notes_on_the_results": {"warnings": ["One barrier is too near zero for this method to settle the type of alignment."]}, "run_times": ["r²SCAN+rVV10 relaxation of a free sheet in VASP, on 9×9 k-points, 2 runs (3 atoms): 334 to 1,118 s each on 16 vCPUs (AMD EPYC, Intel Xeon).", "r²SCAN and HSE06 bands of a free sheet in VASP, on 12×12 k-points (3 atoms): 145 s on 16 vCPUs (Intel Xeon).", "r²SCAN bands of a free sheet with spin–orbit coupling in VASP, on 24×24 k-points (3 atoms): 318 s on 16 vCPUs (Intel Xeon).", "r²SCAN and HSE06 bands of a free sheet in VASP, on 18×18 k-points (3 atoms): 274 s on 16 vCPUs (AMD EPYC).", "r²SCAN bands of a free sheet with spin–orbit coupling in VASP, on 36×36 k-points (3 atoms): 374 s on 16 vCPUs (Intel Xeon).", "r²SCAN+rVV10 search for the stack's spacing in VASP, on 3×3 k-points (42 atoms): 679 s on 16 vCPUs (AMD EPYC).", "r²SCAN+rVV10 relaxation of the stack in VASP, on 3×3 k-points (42 atoms): 1,507 s on 16 vCPUs (AMD EPYC).", "r²SCAN+rVV10 energy and dipole of the stack in VASP, on 3×3 k-points (42 atoms): 697 s on 16 vCPUs (Intel Xeon).", "r²SCAN+rVV10 energy and dipole of the stack's lower sheet in VASP, on 3×3 k-points (21 atoms): 565 s on 16 vCPUs (AMD EPYC).", "r²SCAN+rVV10 energy and dipole of the stack's upper sheet in VASP, on 3×3 k-points (21 atoms): 255 s on 16 vCPUs (AMD EPYC)."]}